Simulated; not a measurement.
{"formula": "Dy2Mo3Si4", "space_group": "P2_1/c", "property": "Bader charges", "method": {"name": "r²SCAN, with Bader's analysis of the density", "program": "our DFT code", "known_error": "In our tests on ten compounds of lanthanides with 4f in the core, our DFT code's charge on the lanthanide was 0.03 to 0.08 e higher than VASP's, and no other element's differed by more."}, "notes": ["Sites are numbered by element in the order of the structure's list, and are given only where an element's atoms differ by 0.05 e or more.", "A Bader charge is not an oxidation state: in a salt it's usually smaller, and in an alloy it also counts how the atoms share the space.", "Our own script averages the atoms' charges, and gives any maximum of the density on a bond between two like atoms of a non-metal or metalloid to those atoms.", "Electrons between the atoms, as in an electride, count as an atom's unless the density has a maximum there.", "The remaining notes are on the crystal's structure and ground state.", "Dy is calculated as trivalent, with its 4f electrons held in the core, so their moment and levels are left out. Its PAW file is pslibrary's, regenerated with an added f projector that was set by agreement with VASP."], "caution": "The crystal's structure or ground state is in some doubt; see the notes after the results.", "structure": {"cell": {"a": 6.84, "b": 6.902, "c": 6.726, "beta": 108.89}, "sites": [["Dy", "4e", 0.3089, 0.1698, 0.4376], ["Mo", "2a", 0, 0, 0], ["Mo", "4e", 0.2498, 0.6628, 0.2513], ["Si", "4e", 0.0051, 0.6312, 0.8724], ["Si", "4e", 0.4099, 0.5451, 0.6313]], "relaxed_in": "r²SCAN", "starting_structure": "a calculated one from the Materials Project"}, "values": {"mean_charges_e": {"Dy": 1.43, "Mo": 0.2, "Si": -0.87}, "charges_of_unlike_sites_e": {"Mo1": 0.27, "Mo2": 0.17, "Si1": -0.8, "Si2": -0.94}, "mean_basin_volumes_Å3": {"Dy": 15.3, "Mo": 16.7, "Si": 17.4}}, "ground_state": {"method": "r²SCAN", "program": "our DFT code", "energy_above_hull_meV_per_atom": 5, "magnetic_order_without_4f_moments": "none"}, "notes_on_the_results": {"notes": ["The remaining notes are on the crystal's structure and ground state.", "The crystal lies 5 meV per atom above another structure of this formula, one built by analogy with a form of Lu₂Mo₃Si₄, in space group Pnma."]}, "run_times": {"this_property": ["Our DFT code, r²SCAN single point with Bader charges (18 atoms, 336 k-points): 28 s on 16 vCPUs (AMD EPYC)."]}}